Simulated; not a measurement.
{"formula": "RbSrVS4", "space_group": "P2_1/m", "property": "spin–orbit splittings at the band edges", "method": {"name": "r²SCAN with spin–orbit coupling", "program": "dft", "known_error": "In our tests on 11 semiconductors with no atom heavier than tellurium, r²SCAN's split-off energies were typically 5% under the measured ones (in Carrier and Wei, arXiv:cond-mat/0403409), while its gaps are usually too narrow, and its spin splittings have had only one test against measurement (Sakano et al., arXiv:1205.3005)."}, "notes": ["The bands, and so the gap, were made self-consistent with spin–orbit coupling, with no atom moved.", "The crystal has an inversion, which with time reversal keeps every level twofold, so no band's spins are split.", "Coordinates of k are in the reciprocal axes of the conventional cell.", "The remaining notes are on the crystal's structure and ground state.", "The gap in r²SCAN+rVV10 is typically 20 to 30% too narrow, by our tests."], "structure": {"cell": {"a": 6.64, "b": 6.678, "c": 9.035, "beta": 108.5}, "sites": [["Rb", "2e", 0.2049, 0.25, 0.4258], ["Sr", "2e", 0.2699, 0.25, 0.9572], ["V", "2e", 0.6951, 0.25, 0.808], ["S", "2e", 0.8747, 0.25, 0.0518], ["S", "2e", 0.8971, 0.25, 0.6647], ["S", "4f", 0.5126, 0.0036, 0.2391]], "relaxed_in": "r²SCAN+rVV10", "starting_structure": "a calculated one from the Alexandria database"}, "values": {"r²SCAN_gap_without_the_coupling_eV": 1.69, "r²SCAN_gap_with_the_coupling_eV": 1.69, "valence_top_at": "near k = (0.37, 0, 0.33)", "conduction_bottom_at": "Γ", "valence_spin_splitting_meV": 0, "valence_spin_splitting_coefficient_α_eV_Å": 0, "conduction_spin_splitting_meV": 0, "conduction_spin_splitting_coefficient_α_eV_Å": 0}, "ground_state": {"method": "r²SCAN+rVV10", "program": "dft", "energy_above_hull_meV_per_atom": 0, "magnetic_order": "none"}, "notes_on_the_results": {"notes": ["Without the coupling, neither edge is a threefold level that lies clear of the other bands, so no split-off energy is given."]}, "run_times": {"this_property": ["r²SCAN single point, 2 runs (14 atoms): 8 s (24 k-points) and 27 s (96 k-points) on 4 vCPUs.", "r²SCAN single point with band energies, 2 runs (14 atoms, 24 k-points): 9 s (bands at 36 k-points) and 14 s (bands at 85 k-points) on 16 vCPUs (Intel Xeon).", "r²SCAN single point with band energies (14 atoms, 24 k-points, bands at 20 k-points): 10 s on 4 vCPUs (AMD EPYC).", "r²SCAN+SOC single point with band energies (14 atoms, 24 k-points, with a search for the band edges over many further k-points): 8 s on 16 vCPUs (AMD EPYC).", "Together these used 11 vCPU-minutes."]}}